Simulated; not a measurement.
{"formula": "Zr4CuSnC2", "space_group": "P-6m2", "property": "magnetic ground state among collinear orders", "method": {"name": "r²SCAN", "program": "dft", "known_error": "On metals with no moment on V to Ni or in an f shell in our tests, it told rightly whether a magnet has a net moment or is an antiferromagnet in 4 of 7, gave moments to 7 of 18 that have no magnetic order, and made weak magnets' moments several times too large. Its competing phases and elements may have used any of our builds. Put on one zero, their energies agreed within 0.13 meV per atom in nine of ten, but about one magnetic run in fifty ended in another state."}, "notes": ["The values leave out spin–orbit coupling."], "values": {"magnetic_order": "none", "kind_of_order_is_decided_in_this_method": true, "net_moment_μB_per_formula_unit": 0.0}, "structure": {"cell": {"a": 3.353, "c": 13.978}, "sites": [["Zr", "2g", 0, 0, 0.3264], ["Zr", "2h", "1/3", "2/3", 0.1441], ["Cu", "1a", 0, 0, 0], ["Sn", "1d", "1/3", "2/3", 0.5], ["C", "2i", "2/3", "1/3", 0.2376]], "relaxed_in": "r²SCAN", "starting_structure": "a calculated one from the Open Quantum Materials Database"}, "ground_state": {"method": "r²SCAN", "program": "dft", "energy_above_hull_meV_per_atom": 107}, "notes_on_the_results": {"notes": ["No lower state came from starting with parallel or opposed spins."]}}